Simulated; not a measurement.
{"formula": "C13H14BrNO", "space_group": "P2_1", "property": "refractive index and optical absorption", "method": {"name": "r²SCAN+rVV10 by independent particles, moved to HSE06's gap, without excitons, local fields, phonons or spin–orbit coupling", "program": "dft", "known_error": "In our tests on three crystals of molecules or rare-gas atoms the refractive index was 6 to 9% too high, partly because their relaxed cells are denser than the measured ones."}, "notes": ["Local fields, which are strong in a molecule or a molecular ion, would lower the index most along its bonds, and can halve the birefringence, though they hardly changed a carbonate's.", "The onsets rest on HSE06's gap, which is too narrow in such crystals, and leave out excitons, which lower a real edge and so take back much of that error, or reverse it. In our two tests, that gap lay 0.3 and 0.4 eV above the measured edge of absorption.", "Coordinates of k are in the reciprocal axes of the conventional cell.", "The remaining notes are on the crystal's structure and ground state.", "In a crystal of molecules, the gap in r²SCAN+rVV10 was typically 35 to 45% narrower than by G₀W₀ in our tests."], "structure": {"cell": {"a": 8.164, "b": 6.92, "c": 10.539, "beta": 102.47}, "sites": [["C", "2a", 0.0285, -0.0007, 0.1876], ["C", "2a", 0.0693, 0.4821, 0.0413], ["C", "2a", 0.0939, 0.9924, 0.942], ["C", "2a", 0.1077, 0.4863, 0.9182], ["C", "2a", 0.1102, 0.5, 0.6157], ["C", "2a", 0.1922, 0.0262, 0.393], ["C", "2a", 0.1932, 0.0102, 0.1697], ["C", "2a", 0.2288, 0.0076, 0.0474], ["C", "2a", 0.2887, 0.4807, 0.9101], ["C", "2a", 0.3123, 0.0308, 0.2988], ["C", "2a", 0.4051, 0.2255, 0.3127], ["C", "2a", 0.4368, 0.869, 0.3355], ["C", "2a", 0.4528, 0.7137, 0.2653], ["H", "2a", 0.0617, 0.5298, 0.513], ["H", "2a", 0.171, 0.47, 0.1257], ["H", "2a", 0.1682, 0.3572, 0.6259], ["H", "2a", 0.2024, 0.6099, 0.6559], ["H", "2a", 0.3133, 0.3783, 0.838], ["H", "2a", 0.3179, 0.3459, 0.3101], ["H", "2a", 0.3656, 0.4393, 1.0043], ["H", "2a", 0.3565, 0.0175, 0.0342], ["H", "2a", 0.331, 0.6232, 0.8851], ["H", "2a", 0.3737, 0.6916, 0.1697], ["H", "2a", 0.4972, 0.2312, 0.4045], ["H", "2a", 0.4712, 0.2436, 0.2338], ["H", "2a", 0.452, 0.1071, 0.6972], ["H", "2a", 0.5197, 0.8883, 0.4303], ["O", "2a", 0.2331, 0.0377, 0.5113], ["N", "2a", 0.0316, 0.0076, 0.3217], ["Br", "2a", 0.1326, 0.9899, 0.7704]], "relaxed_in": "r²SCAN+rVV10", "starting_structure": "a measured one from the Crystallography Open Database"}, "values": {"refractive_index_at_long_wavelengths": 1.75, "electronic_permittivity": 3.08, "refractive_index_at_589_nm": 1.8, "refractive_index_at_589_nm_by_polarisation": {"along b": 1.61, "nearly perpendicular to the bc plane": 1.81, "at 6° from c": 1.96}, "birefringence_at_long_wavelengths": 0.301, "birefringence_at_589_nm": 0.345, "abbe_number": 23, "onset_of_direct_absorption_at_1_per_μm_eV": 4.33, "onset_above_band_gap_eV": 0.0, "onset_of_direct_absorption_at_10_per_μm_eV": 4.5, "direct_absorption_at_589_nm_per_μm": 0, "efficiency_of_an_ideal_solar_cell_0.5_μm_thick_by_direct_absorption_percent": 0.0}, "ground_state": {"method": "r²SCAN+rVV10", "program": "dft", "energy_above_hull_meV_per_atom": 210, "magnetic_order": "none"}, "notes_on_the_results": {"notes": ["Every transition is moved up by 0.80 eV, which makes the least direct gap 4.33 eV, as in HSE06. That is also its band gap.", "The transition across r²SCAN+rVV10's least direct gap, at the zone-boundary point k = (0.5, 0, −0.5), is allowed: its Kane energy 2|p|²/m is 1.43 eV, as a mean over polarisations.", "Some polarisation reaches 1 per μm at 4.33 eV, and at 4.57 eV all of them do, a spread of 0.24 eV. The first polarisation lies nearly perpendicular to the ab plane and the last along b, 90° apart.", "Up to 11 eV, the mean ε₂, smoothed by 0.1 eV, has 5 peaks, of which the lowest in energy and the most prominent are 3.2 at 4.7 eV, 3.1 at 5.8 eV, 1.8 at 7.7 eV and 2.2 at 9.2 eV.", "The remaining notes are on the crystal's structure and ground state.", "Its volume ends 8% smaller than in the measured structure from which it began. The calculation leaves out thermal and zero-point expansion."]}, "run_times": {"this_property": ["HSE06 single point with band energies (60 atoms, 12 k-points, bands at 8 k-points): 53 s on 16 vCPUs (AMD EPYC).", "r²SCAN+rVV10 single point with independent-particle optics (60 atoms, 36 k-points, 18-point k-mesh for the optics, 227 bands, k·p interpolation between the k-points): 50 s on 16 vCPUs (AMD EPYC).", "r²SCAN+rVV10 single point with independent-particle optics (60 atoms, 36 k-points, 1 k-point for the optics, 90 empty bands): 34 s on 16 vCPUs (AMD EPYC).", "Together these used 37 vCPU-minutes."]}}